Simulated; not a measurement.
{"formula": "C6H13Cl2CoN5O4", "space_group": "P-1", "property": "relaxed structure and formation energy", "method": {"name": "r²SCAN+rVV10", "program": "dft", "known_error": "On molecular and organic crystals with hydrogen in our tests, none with a Hubbard U, it put 14 formation energies 0.1 eV per atom below their measured enthalpies, and made volumes 5% too small, on average. Its competing phases and elements may have used any of our builds. Put on one zero, their energies agreed within 0.13 meV per atom in nine of ten, but about one magnetic run in fifty ended in another state."}, "notes": ["The hull is built from a list of measured and predicted phases of these elements, in the same method. Most of those were relaxed by a learned potential and then loosely by DFT, which in a few left the potential's cell as it was.", "In our tests the cohesive energies of 22 transition metals missed by 0.4 eV per atom on average, and a compound carries its elements' errors in proportion.", "The formation energy leaves out zero-point energy, which matters with so much hydrogen, and in our tests those of compounds rich in N–H bonds lay 0.06 to 0.19 eV per atom below their measured enthalpies.", "The cohesive energy is relative to free atoms, and not to free molecules.", "An organic compound can lie far above the hull and still keep, since its bonds change only over high barriers.", "The groups are judged by their atoms' distances, and leave out bonds to metals.", "A label such as C1 counts that element's sites, in the structure's order.", "Our list of phases has no other structure of this formula, so none was compared.", "Its gap is called direct or indirect in the zone of the magnetic cell, which is twice as large as the crystal's primitive cell and folds its bands.", "Without a U, the gap in r²SCAN+rVV10 of a compound with moments on an open d shell can be several times too narrow.", "r²SCAN+rVV10 can choose the wrong magnetic order, or give one to a crystal that really has none."], "values": {"formation_energy_eV_per_atom": -0.488, "energy_above_hull_meV_per_atom": 184, "cohesive_energy_eV_per_atom": 4.35, "band_gap_eV": 1.23, "gap_is_direct": true, "least_direct_gap_eV": 1.23, "density_g_per_cm3": 1.97, "volume_Å3_per_atom": 9.49, "magnetic_order": "antiferromagnetic", "kind_of_order_is_decided_in_this_method": true, "net_moment_μB_per_formula_unit": 0.0, "covalent_groups_of_non_metals_per_formula_unit": {"C6H5N5": 1, "H2O": 4}, "dimensions_of_bonding": 0, "is_polar": false, "nearest_neighbours_Å": {"O–H": 0.98, "N–H": 1.04, "C–H": 1.08, "N–N": 1.32, "C–N": 1.34, "C–C": 1.38, "Co–O": 2.06, "H–Cl": 2.18}, "neighbours": {"Co": "3 O (1 at 2.06, 1 at 2.07 and 1 at 2.08 Å), 1 N at 2.08 Å and 2 Cl at 2.46 Å [CoO₃NCl₂ octahedron, angles 86 to 94°]", "C1": "2 N at 1.34 Å and 1 C at 1.45 Å", "C2 and C5": "1 H at 1.08 Å and 2 C at 1.38 to 1.40 Å (C–C–C 119 to 120°)", "C3": "3 C (2 at 1.40 and 1 at 1.45 Å)", "C4 and C6": "1 H at 1.08 Å, 1 N at 1.34 Å and 1 C at 1.38 Å (N–C–C 120°)", "O1, O2 and O3": "2 H at 0.98 to 0.99 Å (107 to 109° apart) and 1 Co at 2.06 to 2.08 Å", "O4": "2 H at 0.98 Å (106° apart)", "N1": "2 N at 1.32 Å (111° apart) and 1 Co at 2.08 Å", "N2": "2 N at 1.32 Å (109° apart)", "N3 and N4": "1 N at 1.32 Å and 1 C at 1.34 Å (N–N–C 104 to 105°)", "N5": "1 H at 1.04 Å and 2 C at 1.34 Å (C–N–C 123°)", "H1, H3 and H6": "1 O at 0.98 Å, facing 1 N at 1.85 to 1.94 Å (O–H···N 160 to 177°)", "H2, H8, H9 and H13": "1 C at 1.08 Å", "H4, H7 and H10": "1 O at 0.98 Å, facing 1 Cl at 2.20 to 2.23 Å (O–H···Cl 162 to 177°)", "H5": "1 O at 0.99 Å, facing 1 O at 1.72 Å (O–H···O 168°)", "H11": "1 O at 0.98 Å, facing 1 O at 1.80 Å (O–H···O 176°)", "H12": "1 N at 1.04 Å, facing 1 Cl at 2.18 Å (N–H···Cl 153°)", "Cl1 and Cl2": "2 H at 2.18 to 2.23 Å (bonded to other atoms) and 1 Co at 2.46 Å"}, "lowest_mixture_of_other_formulas": [{"formula": "NH4Cl", "space_group": "P-43m", "share_of_atoms": 0.387, "formation_energy_eV_per_atom": -0.706, "structure_is_from": "the Materials Project"}, {"formula": "NH4CH2O2N", "space_group": "Ibam", "share_of_atoms": 0.296, "formation_energy_eV_per_atom": -0.731, "structure_is_from": "the Materials Project"}, {"formula": "C", "share_of_atoms": 0.147}, {"formula": "CoCO3", "space_group": "R-3c", "share_of_atoms": 0.097, "formation_energy_eV_per_atom": -1.426, "structure_is_from": "the Materials Project"}, {"formula": "N2", "space_group": "P4_2/mnm", "share_of_atoms": 0.043, "formation_energy_eV_per_atom": -0.047, "structure_is_from": "the Materials Project"}, {"formula": "Co3O4", "space_group": "Fd-3m", "share_of_atoms": 0.03, "formation_energy_eV_per_atom": -1.409, "structure_is_from": "the Materials Project"}], "energy_above_that_mixture_meV_per_atom": 184}, "measured": ["Measured at 298 K: a = 6.490 Å, b = 9.842 Å, c = 11.159 Å, α = 110.72°, β = 97.05° and γ = 106.27° (Wang, Acta Crystallographica E, 2009; COD 2222618). The relaxed volume is 5.1% smaller. In the measured cell, the relaxed fractional coordinates put every atom but H within 0.14 Å of its measured place, and every H within 0.26 Å. A measured place of H is often rough, above all where it was found with X-rays, which hardly see H and put it too near the atom that it is bonded to.", "Measured: volume 10.00 Å³/atom (298 K, diffraction)."], "structure": {"cell": {"a": 6.348, "b": 9.65, "c": 10.966, "alpha": 110.58, "beta": 96.63, "gamma": 105.78}, "sites": [["Co", "2i", 0.0816, 0.1386, 0.2967], ["C", "2i", 0.1843, 0.3444, 0.9106], ["C", "2i", 0.2267, 0.4891, 0.1533], ["C", "2i", 0.2467, 0.4903, 0.028], ["C", "2i", 0.2843, 0.6295, 0.2623], ["C", "2i", 0.3222, 0.6346, 0.0169], ["C", "2i", 0.3741, 0.7718, 0.1286], ["O", "2i", 0.0669, 0.8265, 0.5425], ["O", "2i", 0.2369, 0.1293, 0.1397], ["O", "2i", 0.2426, 0.3809, 0.3805], ["O", "2i", 0.3175, 0.5349, 0.6481], ["N", "2i", 0.0703, 0.1039, 0.7839], ["N", "2i", 0.1077, 0.1842, 0.708], ["N", "2i", 0.1172, 0.2004, 0.9114], ["N", "2i", 0.1808, 0.3359, 0.7855], ["N", "2i", 0.3563, 0.7657, 0.2476], ["H", "2i", 0.0107, 0.8485, 0.4664], ["H", "2i", 0.1632, 0.3806, 0.1662], ["H", "2i", 0.1764, 0.1306, 0.0539], ["H", "2i", 0.231, 0.862, 0.5617], ["H", "2i", 0.2488, 0.4306, 0.4768], ["H", "2i", 0.2659, 0.4673, 0.6957], ["H", "2i", 0.274, 0.6278, 0.6881], ["H", "2i", 0.2741, 0.6375, 0.3621], ["H", "2i", 0.337, 0.6417, 0.9219], ["H", "2i", 0.3932, 0.1336, 0.1449], ["H", "2i", 0.3987, 0.4071, 0.3711], ["H", "2i", 0.3938, 0.8716, 0.3288], ["H", "2i", 0.4322, 0.8876, 0.1274], ["Cl", "2i", 0.2452, 0.8436, 0.8326], ["Cl", "2i", 0.407, 0.1145, 0.4231]], "relaxed_in": "r²SCAN+rVV10", "before_relaxation": {"source": "a measured one from the Crystallography Open Database", "space_group": "P-1", "cell": {"a": 6.49, "b": 9.842, "c": 11.159, "alpha": 110.72, "beta": 97.05, "gamma": 106.27}, "sites": [["Co", "2i", 0.0822, 0.1313, 0.2925], ["C", "2i", 0.181, 0.35, 0.9115], ["C", "2i", 0.2372, 0.4933, 0.1525], ["C", "2i", 0.2487, 0.4955, 0.0297], ["C", "2i", 0.3008, 0.631, 0.2624], ["C", "2i", 0.3224, 0.6378, 0.0204], ["C", "2i", 0.3826, 0.7725, 0.133], ["O", "2i", 0.0652, 0.8396, 0.5499], ["O", "2i", 0.2415, 0.1293, 0.1401], ["O", "2i", 0.2447, 0.3735, 0.377], ["O", "2i", 0.3075, 0.5381, 0.6447], ["N", "2i", 0.0635, 0.1129, 0.7854], ["N", "2i", 0.0984, 0.1918, 0.7108], ["N", "2i", 0.1143, 0.2092, 0.9127], ["N", "2i", 0.1736, 0.3432, 0.7889], ["N", "2i", 0.3708, 0.7651, 0.249], ["H", "2i", 0.0254, 0.8583, 0.4803], ["H", "2i", 0.1868, 0.3994, 0.1605], ["H", "2i", 0.1963, 0.1191, 0.0638], ["H", "2i", 0.2173, 0.857, 0.5656], ["H", "2i", 0.2538, 0.4143, 0.46], ["H", "2i", 0.2694, 0.4893, 0.6907], ["H", "2i", 0.2717, 0.6197, 0.686], ["H", "2i", 0.2952, 0.6308, 0.3452], ["H", "2i", 0.3309, 0.6419, 0.9391], ["H", "2i", 0.3734, 0.1133, 0.1434], ["H", "2i", 0.3964, 0.4027, 0.3769], ["H", "2i", 0.4098, 0.8503, 0.3183], ["H", "2i", 0.4312, 0.8682, 0.128], ["Cl", "2i", 0.2378, 0.8504, 0.835], ["Cl", "2i", 0.411, 0.1118, 0.4192]]}}, "notes_on_the_results": {"notes": ["DFT reaches this structure both by itself and after a learned potential has taken the relaxation's first steps. No distortion of lower symmetry was looked for, except any that an order of spins or orbitals brings, so the crystal may be unstable against one.", "Its volume ends 5% smaller than in the measured structure from which it began. The calculation leaves out thermal and zero-point expansion.", "The strongest bonds, judged by their lengths, form separate CoC₆O₃N₅H₁₁Cl₂ and H₂O groups, and the shortest contact between those is O–H at 1.72 Å. Between atoms other than H it is O–O at 2.70 Å.", "The formation energy is relative to ferromagnetic fcc Co (lower in r²SCAN+rVV10 than its usual form), graphite, O₂ molecules, N₂ molecules, H₂ molecules and Cl₂ molecules."]}, "run_times": {"relaxation_and_ground_state": ["The learned potential PET-OMat, first guess at the structure, which DFT may not use (62 atoms): 36 s on 4 vCPUs (AMD EPYC).", "r²SCAN+rVV10 single point, 23 runs: from 8 s (62 atoms, 12 k-points, light settings) to 34 s (124 atoms, 8 k-points, spin-polarised, light settings) on 16 vCPUs, summing to 7.7 min.", "r²SCAN+rVV10 relaxation, 6 runs (spin-polarised): from 40 s (62 atoms, 12 k-points, 10 steps) to 2.0 min (124 atoms, 48 k-points, 2 steps) on 16 vCPUs, summing to 8.7 min.", "r²SCAN+rVV10 single point with band energies, 2 runs (124 atoms, 48 k-points, spin-polarised): 89 s (bands at 22 k-points) and 1.9 min (bands at 50 k-points) on 16 vCPUs (AMD EPYC).", "Together these used 5.3 vCPU-hours."]}}